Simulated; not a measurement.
{"material": "amorphous SiO₂/largely crystalline HfO₂ with an oxide layer of 50% Sr and 50% Y", "family": "dipole layers between amorphous silica and largely crystalline hafnia", "design": {"dopant": "Sr", "codopant": "Y", "share": 50}, "added_cations_1e14_per_cm2": {"Sr": 3.63, "Y": 3.63}, "method": "Learned potentials made this structure. NEP89 quenched the two films, and PET-MAD relaxed them, and then, with every mass set to 25 u, melted the middle of the stack at 5000 K, held it at 3200 K for 4.5 ps, cooled it to 1400 K in 9 ps and then to 100 K, and relaxed it. r²SCAN at 500 eV (PAW, Γ point, dipole correction) then relaxed it for up to 12 steps, towards 0.12 eV/Å. Atoms tagged 0 stayed where the potentials put them, and those tagged 2 moved as one body. The undoped stacks' and crystalline oxides' values were calculated beforehand in the DFT code, with the same PAW files. A threshold shift is the vacuum step of a blank, which is the same stack with a layer of HfO₂, less this stack's.", "check_against_measurements": "This method missed its check: for six elements, differences between mean shifts were 0.32 V off, where 0.25 was allowed and predicting no change gives 0.44. That supports a large change's direction, and not its size. The other quantities are unchecked. Measured with Sr alone, in other stacks: the most negative of five caps of unknown dose (Kirsch et al., Applied Physics Letters, 2008), whose shifts were 0.25 to 0.6 V in size (Sivasubramani et al., VLSI Symposium 2007). Measured with Y alone, in other stacks: −0.14 V for 0.1 nm of its oxide, and −0.22 V for 0.7 nm (Zheng et al., IEEE Transactions on Electron Devices, 2022).", "limits": "There is no silicon channel, gate metal or fixed charge, and the layer was put at the interface by hand. The potentials have no explicit long-range electrostatics. PET-MAD's energies favour large dipoles more than r²SCAN's do, so it probably exaggerates differences between layers. The slab's free faces can set its gap. The melt's height is fixed by an assumed volume for each oxide, which the added thickness mostly repeats.", "note": "This is one small glass. Its step scatters from glass to glass by 0.6 to 1.2 V, depending on the layer, so only the mean of many is a prediction. A state's shares are as the DFT code divides it among the atoms, and another division would give other shares.", "zero_of_the_shifts": "The blank only adds HfO₂ to HfO₂, which should shift nothing, yet its vacuum step lies 0.26 ± 0.05 V from that of the stack with no layer, for an unknown cause. So the zero of these shifts is unsure by about that much, and those from the blank were mostly more negative than the measured ones.", "threshold_shift_of_all_cells_V": {"mean": -0.611, "standard_error": 0.078, "cells": 128, "mean_from_the_stack_with_no_layer": -0.346}, "r2SCAN": {"vacuum_step_hafnia_less_silica_eV": -1.89, "slab_gap_eV": 3.41, "highest_filled_state_shares": {"O": 0.95, "Si": 0.04, "Hf": 0.0, "Sr": 0.01, "Y": 0.0}, "lowest_empty_state_shares": {"O": 0.39, "Si": 0.0, "Hf": 0.61, "Sr": 0.0, "Y": 0.0}, "threshold_shift_V": 0.52, "largest_force_left_eV_per_angstrom": 0.162, "dopants": {"Sr": {"effective_coordination_number": 5.38, "oxygen_bond_angstrom": 2.531, "share_of_its_oxygens_on_Si": 0.64, "share_of_its_oxygens_on_Hf": 0.5}, "Y": {"effective_coordination_number": 4.82, "oxygen_bond_angstrom": 2.234, "share_of_its_oxygens_on_Si": 0.5, "share_of_its_oxygens_on_Hf": 0.56}}, "Si_O_Si_bridges": 40, "oxygens_on_one_Si": 16, "O_O_bonds": 0}, "structure_from_the_learned_potentials": {"cell_angstrom": [10.5, 10.5, 29.0], "elements": "O O Si O O O O Si Si O O Si O O O Si O O Si Si Si O O Si O O O Si O O Si Si O O O O O Si Si O O O Si Si O O Si O O Si O O O O O O O O O Si O Si Si O O O O Si Si O O Si Hf O O O Hf Hf O O O Hf O Hf O Hf Hf O O Hf Hf O O O O Hf O O O O Hf Hf O Hf Hf O O O O O O O O O Hf Hf Hf Hf O O O O O Hf O O Hf O O O O Hf O O O Hf Hf O O O Hf O O O O Sr O Sr O O Y Y O O Y O O Sr Sr Y O O", "tags": "100010111010110001101101111100110011101101010001000101011110010100001000112212121111212222222122211212122112112211121222122111111112122211221221111111111111111111", "positions_angstrom": [[9.734, 2.974, 10.75], [0.514, 7.755, 7.91], [7.578, 5.099, 5.948], [5.448, 2.96, 7.302], [1.033, 1.7, 12.018], [6.96, 9.418, 5.731], [7.388, 9.454, 12.58], [8.158, 2.857, 11.203], [2.632, 0.57, 9.349], [1.35, 4.02, 5.364], [1.108, 7.398, 13.465], [0.034, 3.964, 6.348], [1.237, 1.423, 9.454], [5.242, 8.161, 13.458], [3.249, 5.728, 5.594], [6.077, 6.374, 8.202], [7.47, 6.648, 5.375], [9.96, 6.225, 9.666], [0.753, 2.471, 10.587], [3.808, 7.034, 6.358], [2.976, 1.748, 15.111], [1.653, 2.166, 16.033], [5.039, 7.69, 5.53], [4.627, 7.583, 17.139], [9.742, 8.46, 11.926], [7.545, 1.72, 10.187], [2.576, 0.862, 13.788], [6.695, 5.767, 11.189], [6.71, 7.757, 7.635], [0.316, 5.029, 7.54], [7.921, 0.462, 9.2], [2.154, 0.506, 12.271], [4.504, 6.445, 7.732], [2.979, 3.756, 7.435], [5.561, 0.285, 14.054], [3.101, 0.437, 10.938], [7.711, 7.061, 11.507], [4.164, 3.02, 8.26], [8.204, 8.643, 11.437], [7.595, 4.39, 11.028], [4.05, 3.232, 5.112], [2.116, 5.964, 9.053], [5.555, 2.891, 5.696], [0.321, 8.814, 13.131], [9.461, 0.794, 8.542], [3.743, 1.508, 8.668], [9.966, 0.881, 7.013], [8.045, 9.561, 10.079], [0.534, 10.145, 6.7], [2.902, 4.169, 5.844], [2.411, 9.718, 8.44], [6.04, 6.181, 9.78], [6.595, 4.036, 5.184], [3.896, 1.011, 16.175], [0.008, 2.388, 6.736], [0.8, 3.958, 19.25], [5.69, 5.622, 12.42], [1.598, 3.82, 10.458], [2.927, 5.707, 11.457], [0.559, 6.25, 8.551], [9.084, 4.483, 5.783], [6.26, 9.36, 13.746], [1.488, 8.949, 7.354], [4.102, 4.003, 9.595], [8.576, 0.774, 6.203], [6.12, 1.372, 5.521], [6.996, 5.216, 7.484], [7.029, 0.372, 6.457], [2.796, 4.908, 10.081], [2.605, 8.134, 6.468], [6.599, 0.377, 8.082], [6.583, 7.89, 6.011], [1.736, 2.188, 18.228], [3.346, 8.978, 20.11], [6.536, 5.532, 23.88], [1.617, 0.284, 22.074], [4.478, 3.77, 19.65], [2.728, 9.031, 22.356], [5.492, 0.224, 18.246], [9.394, 3.782, 21.876], [2.822, 5.741, 14.896], [1.733, 5.477, 18.422], [6.68, 1.641, 16.164], [9.401, 3.598, 19.696], [4.094, 2.034, 23.845], [0.666, 5.931, 14.977], [0.142, 0.28, 23.462], [4.147, 0.284, 21.88], [9.342, 2.033, 23.836], [2.731, 2.033, 22.365], [7.978, 5.531, 22.353], [9.341, 5.536, 23.832], [6.538, 9.027, 23.881], [2.938, 2.142, 20.068], [1.285, 2.032, 23.889], [5.393, 0.278, 23.465], [4.144, 3.781, 21.881], [5.318, 6.434, 16.28], [0.674, 5.299, 16.835], [6.863, 3.779, 22.074], [1.725, 8.862, 18.403], [5.391, 7.278, 23.459], [0.87, 7.059, 19.242], [5.392, 3.78, 23.466], [7.98, 2.03, 22.358], [8.666, 5.532, 20.055], [3.031, 5.511, 20.201], [1.614, 3.782, 22.075], [5.584, 3.626, 17.912], [8.17, 9.011, 20.291], [9.392, 7.28, 21.869], [6.864, 0.28, 22.071], [8.325, 3.464, 18.07], [5.595, 5.458, 19.896], [6.883, 2.002, 18.205], [0.139, 3.781, 23.464], [5.528, 10.43, 16.24], [2.728, 5.533, 22.359], [1.284, 5.534, 23.882], [9.396, 0.285, 21.874], [6.322, 4.305, 15.127], [4.142, 7.279, 21.875], [6.537, 2.028, 23.885], [4.138, 0.444, 19.705], [8.166, 1.995, 20.231], [0.139, 9.364, 19.49], [9.174, 0.226, 19.65], [5.502, 2.046, 19.917], [3.07, 3.878, 17.992], [3.243, 7.052, 17.991], [3.922, 2.935, 14.515], [0.139, 7.281, 23.456], [8.235, 0.362, 17.951], [1.611, 7.282, 22.064], [4.094, 9.029, 23.831], [7.978, 9.03, 22.351], [4.405, 7.037, 19.884], [5.581, 7.809, 18.445], [6.862, 7.281, 22.063], [1.286, 9.028, 23.881], [9.42, 7.488, 19.68], [9.343, 9.032, 23.826], [4.092, 5.534, 23.836], [0.02, 1.68, 19.039], [0.074, 4.452, 13.898], [7.063, 6.412, 14.375], [2.502, 0.306, 18.404], [0.005, 5.718, 11.742], [9.381, 6.94, 15.052], [8.683, 7.532, 17.902], [4.347, 4.451, 16.057], [9.244, 8.784, 16.151], [6.98, 9.075, 15.24], [0.84, 8.735, 16.75], [3.653, 6.695, 13.157], [1.514, 9.552, 12.291], [7.998, 2.433, 12.756], [10.209, 2.115, 14.21], [7.163, 5.611, 17.911], [6.198, 2.484, 14.146], [4.192, 8.879, 16.366], [10.166, 9.774, 14.238]]}, "structure_after_r2SCAN": {"cell_angstrom": [10.5, 10.5, 29.0], "elements": "O O Si O O O O Si Si O O Si O O O Si O O Si Si Si O O Si O O O Si O O Si Si O O O O O Si Si O O O Si Si O O Si O O Si O O O O O O O O O Si O Si Si O O O O Si Si O O Si Hf O O O Hf Hf O O O Hf O Hf O Hf Hf O O Hf Hf O O O O Hf O O O O Hf Hf O Hf Hf O O O O O O O O O Hf Hf Hf Hf O O O O O Hf O O Hf O O O O Hf O O O Hf Hf O O O Hf O O O O Sr O Sr O O Y Y O O Y O O Sr Sr Y O O", "tags": "100010111010110001101101111100110011101101010001000101011110010100001000112212121111212222222122211212122112112211121222122111111112122211221221111111111111111111", "positions_angstrom": [[9.806, 2.961, 10.623], [0.514, 7.755, 7.91], [7.578, 5.099, 5.948], [5.448, 2.96, 7.302], [1.151, 1.77, 12.023], [6.96, 9.418, 5.731], [7.549, 9.392, 12.455], [8.26, 2.813, 11.115], [2.655, 0.552, 9.338], [1.35, 4.02, 5.364], [1.349, 7.421, 13.401], [0.034, 3.964, 6.348], [1.258, 1.388, 9.454], [5.379, 8.102, 13.288], [3.249, 5.728, 5.594], [6.077, 6.374, 8.202], [7.47, 6.648, 5.375], [9.993, 6.217, 9.698], [0.829, 2.476, 10.561], [3.808, 7.034, 6.358], [3.232, 1.673, 14.967], [1.917, 2.063, 15.896], [5.039, 7.69, 5.53], [5.03, 7.402, 16.92], [9.84, 8.306, 11.93], [7.593, 1.612, 10.222], [2.787, 0.761, 13.688], [6.753, 5.682, 11.118], [6.71, 7.757, 7.635], [0.316, 5.029, 7.54], [7.95, 0.394, 9.184], [2.219, 0.512, 12.207], [4.504, 6.445, 7.732], [2.979, 3.756, 7.435], [5.712, 0.191, 13.901], [3.185, 0.428, 10.898], [7.781, 6.962, 11.454], [4.164, 3.02, 8.26], [8.338, 8.521, 11.337], [7.591, 4.287, 10.886], [4.05, 3.232, 5.112], [2.129, 5.974, 9.037], [5.555, 2.891, 5.696], [0.453, 8.769, 13.077], [9.461, 0.794, 8.542], [3.743, 1.508, 8.668], [9.966, 0.881, 7.013], [8.154, 9.447, 9.982], [0.534, 10.145, 6.7], [2.902, 4.169, 5.844], [2.411, 9.718, 8.44], [6.033, 6.178, 9.774], [6.595, 4.036, 5.184], [4.154, 0.947, 16.052], [0.008, 2.388, 6.736], [1.328, 3.688, 19.131], [5.783, 5.505, 12.374], [1.674, 3.817, 10.414], [3.003, 5.699, 11.418], [0.559, 6.25, 8.551], [9.084, 4.483, 5.783], [6.415, 9.267, 13.589], [1.488, 8.949, 7.354], [4.16, 4.016, 9.572], [8.576, 0.774, 6.203], [6.12, 1.372, 5.521], [6.996, 5.216, 7.484], [7.029, 0.372, 6.457], [2.85, 4.918, 10.035], [2.605, 8.134, 6.468], [6.599, 0.377, 8.082], [6.583, 7.89, 6.011], [2.221, 1.94, 18.041], [3.857, 8.702, 19.863], [7.132, 5.26, 23.637], [2.213, 0.012, 21.831], [4.978, 3.528, 19.412], [3.324, 8.759, 22.113], [5.948, -0.028, 18.039], [9.99, 3.511, 21.632], [3.065, 5.699, 14.914], [2.169, 5.208, 18.229], [7.007, 1.408, 15.972], [9.896, 3.339, 19.44], [4.69, 1.762, 23.601], [0.922, 6.058, 15.065], [0.738, 0.009, 23.218], [4.743, 0.013, 21.637], [9.939, 1.762, 23.592], [3.327, 1.762, 22.122], [8.574, 5.26, 22.109], [9.937, 5.265, 23.588], [7.134, 8.755, 23.637], [3.454, 1.884, 19.846], [1.881, 1.76, 23.645], [5.989, 0.006, 23.222], [4.741, 3.509, 21.638], [5.695, 6.382, 15.907], [0.873, 5.107, 16.818], [7.46, 3.508, 21.83], [2.282, 8.538, 17.928], [5.987, 7.007, 23.215], [1.471, 6.888, 19.055], [5.988, 3.508, 23.223], [8.576, 1.759, 22.114], [9.209, 5.272, 19.805], [3.558, 5.237, 19.98], [2.21, 3.51, 21.831], [6.051, 3.405, 17.679], [8.767, 8.752, 20.062], [9.988, 7.009, 21.626], [7.46, 0.008, 21.827], [8.804, 3.194, 17.808], [6.121, 5.21, 19.63], [7.331, 1.772, 17.99], [0.735, 3.51, 23.22], [5.755, 10.297, 16.058], [3.324, 5.262, 22.115], [1.88, 5.262, 23.639], [9.992, 0.014, 21.63], [6.692, 4.157, 14.997], [4.738, 7.007, 21.631], [7.133, 1.756, 23.641], [4.593, 0.162, 19.476], [8.672, 1.738, 19.983], [0.558, 9.142, 18.793], [9.687, -0.031, 19.37], [5.995, 1.797, 19.678], [3.52, 3.648, 17.758], [3.754, 6.665, 17.756], [4.174, 2.861, 14.376], [0.735, 7.009, 23.212], [8.699, 0.1, 17.692], [2.207, 7.01, 21.82], [4.69, 8.758, 23.587], [8.574, 8.759, 22.107], [4.917, 6.764, 19.64], [6.05, 7.581, 18.17], [7.458, 7.009, 21.82], [1.882, 8.757, 23.637], [9.98, 7.227, 19.417], [9.939, 8.76, 23.582], [4.689, 5.262, 23.592], [0.479, 1.462, 18.783], [0.326, 4.587, 13.909], [7.383, 6.313, 14.14], [2.917, 0.031, 18.209], [0.302, 5.747, 11.745], [9.56, 6.919, 14.979], [9.114, 7.263, 17.726], [4.701, 4.378, 15.883], [9.554, 8.732, 16.136], [7.109, 8.947, 15.09], [1.299, 8.04, 16.357], [3.83, 6.618, 13.118], [1.476, 9.616, 12.14], [8.228, 2.451, 12.688], [10.382, 2.332, 14.277], [7.669, 5.355, 17.576], [6.451, 2.354, 14.0], [4.322, 8.755, 16.455], [10.35, 9.681, 14.248]]}, "run_times": ["melt and quench of 2 cells with the learned potential PET-MAD, 64 runs (162 atoms): 1,998 to 7,492 s each on 4 vCPUs (AMD EPYC, Intel Xeon).", "r²SCAN relaxation, 128 runs (162 atoms): 122 to 1,138 s each on 16 vCPUs (AMD EPYC, Intel Xeon).", "HSE06 single point, 4 runs (162 atoms): 464 to 1,174 s each on 16 vCPUs (AMD EPYC, Intel Xeon)."]}